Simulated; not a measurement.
{"formula": "Ta2V", "space_group": "Cmcm", "property": "Bader charges", "method": {"name": "r²SCAN, with Bader's analysis of the density", "program": "our DFT code", "known_error": "In our tests on over 100 crystals, our DFT code's and VASP's mean charges of an element differed by 0.01 e in the median, and by about 0.3 e at most, in perchlorates, where our DFT code's match a calculation with all the electrons."}, "notes": ["Sites are numbered by element in the order of the structure's list, and are given only where an element's atoms differ by 0.05 e or more.", "A Bader charge is not an oxidation state: in a salt it's usually smaller, and in an alloy it also counts how the atoms share the space.", "Our own script averages the atoms' charges, and gives any maximum of the density on a bond between two like atoms of a non-metal or metalloid to those atoms.", "Electrons between the atoms, as in an electride, count as an atom's unless the density has a maximum there.", "The values leave out spin–orbit coupling."], "structure": {"cell": {"a": 5.16, "b": 9.186, "c": 8.464}, "sites": [["Ta", "4a", 0, 0, 0], ["Ta", "4c", 0, 0.1793, 0.25], ["Ta", "8f", 0, 0.3336, 0.5628], ["V", "8g", 0.2424, 0.4202, 0.25]], "relaxed_in": "r²SCAN", "starting_structure": "a calculated one from the Open Quantum Materials Database"}, "values": {"mean_charges_e": {"Ta": -0.1, "V": 0.19}, "charges_of_unlike_sites_e": {"Ta1": -0.71, "Ta2": -0.59, "Ta3": 0.46}, "mean_basin_volumes_Å3": {"Ta": 18.7, "V": 12.8}}, "ground_state": {"method": "r²SCAN", "program": "our DFT code", "energy_above_hull_meV_per_atom": 55, "magnetic_order": "none"}, "run_times": {"this_property": ["Our DFT code, r²SCAN single point with Bader charges (12 atoms, 480 k-points): 42 s on 16 vCPUs (Intel Xeon)."]}}